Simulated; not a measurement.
{"formula": "Sr5Mg3", "space_group": "P4/mmm", "property": "Bader charges", "method": {"name": "r²SCAN, with Bader's analysis of the density", "program": "our DFT code", "known_error": "In our tests on over 100 crystals, our DFT code's and VASP's mean charges of an element differed by 0.01 e in the median, and by about 0.3 e at most, in perchlorates, where our DFT code's match a calculation with all the electrons."}, "notes": ["Sites are numbered by element in the order of the structure's list, and are given only where an element's atoms differ by 0.05 e or more.", "A Bader charge is not an oxidation state: in a salt it's usually smaller, and in an alloy it also counts how the atoms share the space.", "Our own script averages the atoms' charges, and gives any maximum of the density on a bond between two like atoms of a non-metal or metalloid to those atoms.", "Electrons between the atoms, as in an electride, count as an atom's unless the density has a maximum there."], "structure": {"cell": {"a": 4.213, "c": 18.856}, "sites": [["Sr", "1a", 0, 0, 0], ["Sr", "2g", 0, 0, 0.2205], ["Sr", "2h", 0.5, 0.5, 0.3898], ["Mg", "1b", 0, 0, 0.5], ["Mg", "2h", 0.5, 0.5, 0.1105]], "relaxed_in": "r²SCAN", "starting_structure": "a calculated one from the Alexandria database"}, "values": {"mean_charges_e": {"Sr": 0.96, "Mg": -1.59}, "charges_of_unlike_sites_e": {"Sr1": 1.13, "Sr2": 0.92, "Sr3": 0.91, "Mg1": -1.81, "Mg2": -1.49}, "mean_basin_volumes_Å3": {"Sr": 31.7, "Mg": 58.7}}, "ground_state": {"method": "r²SCAN", "program": "our DFT code", "energy_above_hull_meV_per_atom": 31, "magnetic_order": "none"}, "run_times": {"this_property": ["Our DFT code, r²SCAN single point with Bader charges (8 atoms, 288 k-points): 19 s on 4 vCPUs (AMD EPYC)."]}}